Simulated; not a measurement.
{"formula": "YTaO4", "space_group": "C2/c", "property": "point defect", "of": {"defect": "F on O's site", "site": ["O", "8f", 0.1575, 0.2903, 0.6607]}, "method": {"name": "r²SCAN supercell at one k-point, searched from several starting structures in PBEsol, corrected for its size, and set against HSE06's band edges", "program": "VASP 6.6.1, with our DFT code for the band edges and the permittivity, and pydefect 0.10.1 for the correction", "known_error": "Twenty donors' levels were 0.15 eV from measured ones on average, but the seven deeper than 0.1 eV were 0.4 off and the worst 1.4; formation energies were 0.5 eV off for Schottky and Frenkel pairs, nearly all in halides, and a like calculation of neutral oxygen vacancies was 0.8 eV off."}, "notes": ["Charges from +1 to −1 were calculated, in a supercell of 60 atoms whose images lie 9.8 Å apart. There, at one mean-value k-point, away from Γ, VASP relaxed nine defect structures with PBEsol, and then, with r²SCAN, the best at each charge that the defect held. A relaxation stops, often at its first step in the second functional, once it is predicted to gain under 4 meV more in the first or 8 meV in the second, and that gain is counted. One that runs out of steps may have up to 50 meV left. The size correction (after Kumagai and Oba) uses a static permittivity of 13 to 29 by axis. Of two sites it is on the one that is lowest at a charge of +1, by 0.29 eV in PBEsol. Its other charges were started only there, and on another site its levels may differ.", "Only the nearest neighbours are listed, so longer bonds may be left out. In such a compound of Ta, HSE06's gap may be too wide as well as too narrow, and the levels' depths err with it. The edges' error also passes into the formation energies of charged states, and of those with a shallow or localised carrier.", "The remaining notes are on the crystal's structure and ground state.", "In a wide-gap oxide of Ti, V, Nb, Ta, Mo or W, the gap in r²SCAN is typically 0 to 15% below the measured edge of absorption, by our tests."], "caution": "Some of these results are doubtful; see the notes after them.", "values": {"host_band_gap_eV": 5.71, "stable_charges": [1, 0, -1], "transition_levels": [{"charges": "+1/0", "above_valence_band_eV": 4.4, "below_conduction_band_eV": 1.32, "kind": "electron localised at the defect"}, {"charges": "0/-1", "above_valence_band_eV": null, "below_conduction_band_eV": null}], "formation_energy_with_fermi_level_at_valence_band_top_eV": {"+1": -3.49, "0": 0.9, "-1": 6.29}, "formation_energy_with_fermi_level_in_mid_gap_eV": -0.64, "growth_for_these_energies": {"favours_the_defect": "most", "chemical_potentials_from_elements_at_0_K_eV": {"F": -4.69, "O": -4.37}, "in_equilibrium_with": ["elemental Ta", "solid YF₃ from the Materials Project", "solid Ta₄O₅ (structure by analogy)"]}, "unpaired_electrons": {"+1": 0, "0": 1, "-1": 0}, "capture_of_a_carrier": {"charge_before": 0, "captures": "hole", "zero_phonon_line_eV": 4.4, "relaxation_energy_eV": 1.03, "mean_phonon_energy_meV": 74, "huang_rhys_factor": 13.9, "classical_barrier_to_nonradiative_capture_eV": 2.74, "emission_peak_if_radiative_eV": 3.36, "emission_width_at_300_K_eV": 0.69}}, "structure": {"cell": {"a": 6.99, "b": 10.966, "c": 5.06, "beta": 130.65}, "sites": [["Y", "4e", 0, 0.1314, 0.25], ["Ta", "4e", 0, 0.6018, 0.25], ["O", "8f", 0.1575, 0.2903, 0.6607], ["O", "8f", 0.2426, 0.4686, 0.2118]], "relaxed_in": "r²SCAN", "starting_structure": "a calculated one from the Materials Project"}, "ground_state": {"method": "r²SCAN", "program": "our DFT code", "energy_above_hull_meV_per_atom": 0, "magnetic_order": "none"}, "notes_on_the_results": {"notes": ["Aligned by the mean electrostatic potential, HSE06's valence-band top lies 0.72 eV below r²SCAN's, and its conduction-band bottom 0.36 eV above r²SCAN's, whose gap is 4.63 eV with the supercell's settings. These values leave out spin–orbit coupling, which hardly changes the ground state's gap. Unless it is said below, a deep level stays put while those edges move, so its depth changes by that edge's shift.", "At the level (+1/0) the electron is localised on a single Ta (one with 1 F and 5 O neighbours). Its energy is taken from the orbital that it fills, in the distorted cell with that orbital empty, since r²SCAN would spread it out, and moves with the conduction-band bottom from r²SCAN to HSE06. The level (0/−1) isn't settled, since if the localised electron comes out too deep, it comes out too near the conduction band. The crossing (+1/−1) doesn't depend on that, and lies 4.89 eV above the valence-band top.", "At a charge of +1, it has 1 Ta at 2.05 Å and 2 Y at 2.40 to 2.43 Å, where O had 1 Ta at 1.86 Å and 2 Y at 2.29 to 2.36 Å. At a charge of −1, it has 1 Ta at 2.26 Å, 2 Y at 2.31 to 2.47 Å and 1 O at 2.62 Å, where O had 1 Ta at 1.86 Å, 2 Y at 2.29 to 2.36 Å and 1 O at 2.69 Å. At a charge of 0 the defect has the localised electron. 75% of its orbital is on one Ta. The Ta's 5 bonds to O, of 1.84 to 2.27 Å, lengthen by between 0.03 and 0.13 Å, and its bond to F, of 2.05 Å, lengthens by 0.05 Å.", "At a charge of 0 the defect can capture a hole from the valence-band top, which frees 4.40 eV. The atoms then move, by 1.8 amu^½ Å in mass-weighted distance, and give 1.03 eV to phonons, so the emission peaks at 3.36 eV. Of that relaxation, 0.38 eV is the correction for the cell's size, mostly for the ions' polarisation beyond it. The motion and its forces are only those within the cell. By the forces that set off that motion, the phonons' mean energy is 74 meV, and so the Huang–Rhys factor is 14. That makes the band 0.65 eV wide at half its height in the cold, and 0.69 eV at 300 K. The two states' parabolas cross 2.7 eV up, which is the classical barrier to capture without light. Any error in HSE06's gap passes into these energies. Stiff modes rule the phonons' mean energy, so the Huang–Rhys factor is a lower bound. The hole is taken from its band's edge, though by this method it first traps itself in this crystal, by 0.46 eV, which would lower the zero-phonon line by as much. In our tests in GaN, this method's emission peaks were 0.15 to 0.9 eV too low.", "By this method an electron also traps itself in the perfect crystal, by 0.62 eV, so no more than the rest of its depth binds it to the defect.", "These numbers aren't settled, and are only for information. Counted from the valence-band top, the runs put the level (0/−1) at 5.39 eV.", "F₂ and O₂ are taken as no richer than at 1000 K and 1 bar, and all else is at 0 K. With the Fermi level less than 3.49 eV above the valence-band top its energy is below zero, so it would form until it had pushed the Fermi level back.", "Another form of this crystal is 4 meV per atom lower, so this one may be unstable to a distortion that this supercell can't hold."]}, "run_times": {"this_property": ["Our DFT code, r²SCAN single point (12 atoms, 75 k-points): 8 s on 4 vCPUs (AMD EPYC).", "Our DFT code, HSE06 single point with band energies (12 atoms, 45 k-points, bands at 4 k-points): 39 s on 16 vCPUs (AMD EPYC).", "Our DFT code, r²SCAN single point with band energies (12 atoms, 147 k-points, bands at 4 k-points): 11 s on 4 vCPUs (AMD EPYC).", "Our DFT code, r²SCAN DFPT Γ-point phonons, permittivity and Born charges with their ground state (12 atoms, 75 k-points, further k-points of its own for the field's response): 18 s on 16 vCPUs (AMD EPYC).", "pydefect, finite-size charge corrections, 13 runs: 2 to 3 s each on 4 vCPUs (AMD EPYC), summing to 32 s.", "Its runs, timed or not, include those on the perfect crystal, and any on an element, but not those behind its hull of competing phases."]}}